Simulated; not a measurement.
{"formula": "Sr2HfS4", "space_group": "P2_1/m", "property": "orbital make-up of the electronic states", "method": {"name": "r²SCAN+rVV10, with Löwdin's projections of the states", "program": "our DFT code", "known_error": "In our tests on 61 crystals, our DFT code and VASP agreed within 0.05 eV on a centre and 1 point on a share nine times in ten, but another choice of orbitals often changes a share by 10 to 60% of itself, and typically moves a centre by 0.1 eV, or by 0.3 for an early metal's d and 0.7 for a metal's p."}, "notes": ["Our DFT code projects the states on free atoms' orbitals, made orthogonal by Löwdin's method, and our own script averages over energy, so counts and shares are approximate.", "A shell's centre is the mean energy of the middle 80% of its filled states, over all its element's atoms, and its marks are the means around their 10% and 90% points. Its count includes its share of the bonds, so a formally empty shell has one too.", "Energies are from the valence-band top, and states are counted down to −17 eV. A shell may have gaps between its marks, so its centre is a mean and needn't be a level. Weight in a distant band can pull a mark far out, and the centre too.", "The shares of the highest filled and the lowest empty state are means over any states that are degenerate with them. Those within 0.3 eV can differ, since a flatter band nearby can outweigh that state.", "The rest of the states lies in shells that aren't named, such as most elements' outer s, or in no orbital, as between the atoms. Most metals' empty p shells aren't projected on, so their neighbours' counts and shares take in part of that weight.", "The empty d shell of Sr is projected on for the shares, and not for the counts.", "The d shell of Sr is wide enough to take in part of the neighbours' states, so its weight in the filled states can be too high.", "These states are calculated without spin–orbit coupling, which would split Hf 5d.", "The remaining notes are on the crystal's structure and ground state.", "The gap in r²SCAN+rVV10 is typically 20 to 30% too narrow, by our tests."], "caution": "The crystal's structure or ground state is in some doubt; see the notes after the results.", "values": {"filled_shells": {"Hf 5d": {"electrons_per_atom": 2.8, "centre_eV": null, "lower_mark_eV": null, "upper_mark_eV": -1.2}, "S 3p": {"electrons_per_atom": 5.0, "centre_eV": -1.67, "lower_mark_eV": -2.9, "upper_mark_eV": -0.6}}, "shares_within_0.3_eV_of_the_valence_band_top_percent": {"S 3p": 95, "Sr 4d": 2, "Hf 5d": 1, "the rest": 2}, "shares_within_0.3_eV_of_the_conduction_band_bottom_percent": {"Sr 4d": 52, "Hf 5d": 29, "S 3p": 8, "the rest": 11}, "shares_of_the_highest_filled_state_percent": {"S 3p": 97, "Sr 4d": 1, "the rest": 2}, "shares_of_the_lowest_empty_state_percent": {"Sr 4d": 58, "Hf 5d": 24, "S 3p": 6, "the rest": 12}}, "structure": {"cell": {"a": 6.989, "b": 6.869, "c": 8.274, "beta": 108.07}, "sites": [["Sr", "2e", 0.2079, 0.25, 0.0518], ["Sr", "2e", 0.2556, 0.25, 0.5614], ["Hf", "2e", 0.7543, 0.25, 0.1937], ["S", "2e", 0.5559, 0.25, 0.3778], ["S", "2e", 0.5635, 0.25, 0.9038], ["S", "4f", 0.0064, 0.0065, 0.7436]], "relaxed_in": "r²SCAN+rVV10", "starting_structure": "a calculated one from the Alexandria database"}, "ground_state": {"method": "r²SCAN+rVV10", "program": "our DFT code", "energy_above_hull_meV_per_atom": 142, "magnetic_order": "none"}, "notes_on_the_results": {"notes": ["Part of Hf 5d lies far down, among the s bands, which pull its lower mark down to −10.0 eV, and can pull its centre too, which comes out at −2.72 eV, so neither is given as a value.", "The remaining notes are on the crystal's structure and ground state.", "Another structure of this formula, one from Alexandria in space group Pbam, lies 112 meV per atom below the crystal."]}, "run_times": {"this_property": ["Our DFT code, r²SCAN+rVV10 single point with density of states, 2 runs (14 atoms, 4×4×4 k-mesh, 504-point k-mesh for the density of states): 41 to 44 s each on 16 vCPUs (AMD EPYC).", "Of these, the runs added for the analysis of the shells (methods run: r²SCAN+rVV10) used 12 vCPU-minutes.", "Of these, the runs added for the analysis of the band edges (methods run: r²SCAN+rVV10) used 11 vCPU-minutes.", "A calculation may also rest on runs that weren't added for it."]}}